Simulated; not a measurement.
{"formula": "VNiPd2", "space_group": "I4/mmm", "property": "plasma frequency and Fermi velocity", "method": {"name": "r²SCAN", "program": "The DFT code and BoltzTraP2 26.3.1", "known_error": "In our tests on 28 metals, its plasma frequencies missed the measured ones by 13% in the median and were mostly too high, most of all in the magnets Fe and FeSn, at 1.7 and 2.6 times the measured."}, "notes": ["BoltzTraP2 interpolated the bands from 2191 irreducible k-points. The sums over the Fermi surface are at 300 K, without spin–orbit coupling. The plasma frequency is Drude's, unscreened. All electrons are taken to have one mean free path λ, which isn't calculated. Correlations that make electrons heavier are left out.", "These are the figures of the magnetic order that is given, and can change much with that order.", "The remaining notes are on the crystal's structure and ground state.", "r²SCAN can give a metal moments that are too large, or that the real one lacks, and can choose the wrong order."], "structure": {"cell": {"a": 3.771, "c": 7.507}, "sites": [["V", "2a", 0, 0, 0], ["Ni", "2b", 0, 0, 0.5], ["Pd", "4d", 0, 0.5, 0.25]], "relaxed_in": "r²SCAN", "starting_structure": "a calculated one from the Alexandria database"}, "values": {"plasma_frequency_eV": 3.74, "rms_fermi_velocity_1e5_m_per_s": 2.94, "resistivity_times_mean_free_path_1e-16_ohm_m2": 11.4, "lowest_plasma_frequency_eV": 2.9, "highest_plasma_frequency_eV": 4.1, "resistivity_times_mean_free_path_along_best_axis_1e-16_ohm_m2": 9.41, "resistivity_times_mean_free_path_along_worst_axis_1e-16_ohm_m2": 19.7}, "ground_state": {"method": "r²SCAN", "program": "dft", "energy_above_hull_meV_per_atom": 54, "magnetic_order": "antiferromagnetic"}, "notes_on_the_results": {"notes": ["The plasma frequency is 4.10 eV in the ab plane and 2.90 along c, with a root mean square of 3.74. On their own k-mesh, these sums have 0.82 states per eV and atom at the Fermi level.", "The resistivity times λ is 9.41 × 10⁻¹⁶ Ω m² in the ab plane and 19.7 along c, with a harmonic mean of 11.4.", "The remaining notes are on the crystal's structure and ground state.", "The crystal's relaxation began in space group Cmcm with 8 atoms in the primitive cell, and ended within 0.03 Å of the higher symmetry of space group I4/mmm."]}, "run_times": {"this_property": ["r²SCAN single point with band energies, 11 runs (8 atoms, 810 k-points, spin-polarised): from 17 s (bands at 548 k-points) to 30 s (bands at 320 k-points) on 16 vCPUs (AMD EPYC), summing to 4.4 min.", "BoltzTraP2, band interpolation and Boltzmann transport, 4 runs (8 atoms): from 6 s (14 bands, 124 irreducible k-points) to 29 s (14 bands, 2,191 irreducible k-points) on 4 vCPUs (Intel Xeon), summing to 52 s.", "Together these used 74 vCPU-minutes."]}}